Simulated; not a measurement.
{"formula": "MgTi2O2(PO4)2", "space_group": "P2_1/c", "property": "point defect", "of": {"defect": "N on O's site", "site": ["O", "4e", 0.2592, 0.5083, 0.1768]}, "method": {"name": "HSE06 supercell at one k-point, with the atoms held where r²SCAN left them after a search in PBEsol, and corrected for its size", "program": "VASP 6.6.1, with our DFT code for the band gap and the permittivities, and pydefect 0.10.1 for the correction", "known_error": "Only two deep acceptors' levels were checked, which were 0.06 and 0.13 eV deeper than measured."}, "notes": ["Each charge's spin was chosen at a k-point that splits degenerate levels, and in PBEsol unless another came close there, so a higher one may be the true one. Only the nearest neighbours are listed, so longer bonds may be left out.", "In such a compound of Ti, HSE06's gap may be too wide as well as too narrow, and the levels' depths err with it.", "The remaining notes are on the crystal's structure and ground state.", "In a wide-gap oxide of Ti, V, Nb, Ta, Mo or W, the gap in r²SCAN is typically 0 to 15% below the measured edge of absorption, by our tests."], "caution": "Some of these results are doubtful; see the notes after them.", "values": {"host_band_gap_eV": 5.07, "stable_charges": [1, 0, -1], "transition_levels": [{"charges": "+1/0", "above_valence_band_eV": 1.51, "below_conduction_band_eV": 3.55}, {"charges": "0/-1", "above_valence_band_eV": 2.31, "below_conduction_band_eV": 2.76}]}, "structure": {"cell": {"a": 7.36, "b": 7.404, "c": 7.323, "beta": 119.47}, "sites": [["Mg", "2a", 0, 0, 0], ["Ti", "4e", 0.2665, 0.2225, 0.793], ["P", "4e", 0.2444, 0.6216, 0.9947], ["O", "4e", 0.0593, 0.7481, 0.4134], ["O", "4e", 0.2139, 0.0034, 0.3136], ["O", "4e", 0.2313, 0.1607, 1.0015], ["O", "4e", 0.2592, 0.5083, 0.1768], ["O", "4e", 0.443, 0.7336, 0.0716]], "relaxed_in": "r²SCAN", "starting_structure": "a calculated one from the Materials Project"}, "ground_state": {"method": "r²SCAN", "program": "our DFT code", "energy_above_hull_meV_per_atom": 0, "magnetic_order": "none"}, "notes_on_the_results": {"notes": ["Charges from +1 to −1 were calculated, in a supercell of 90 atoms whose images lie 10.4 Å apart. There, at one mean-value k-point, away from Γ, VASP relaxed twelve defect structures with PBEsol, and then, with r²SCAN, the best at each charge that the defect held. A relaxation stops, often at its first step in the second functional, once it is predicted to gain under 4 meV more in the first or 8 meV in the second, and that gain is counted. One that runs out of steps may have up to 50 meV left. The size correction (after Kumagai and Oba) uses a static permittivity of 8.9 to 14.2 by axis. Of three sites it is on the one that is lowest at a charge of −1, by 0.06 and 0.45 eV in PBEsol. Its other charges were started only there, and on another site its levels may differ. Of the five sites that O has, only three were calculated.", "VASP then ran HSE06 on three of the defect's structures and on the perfect cell, with the atoms held. Those are the states that were stable in r²SCAN or might become so, and the hybrid hasn't tested any other charge. The valence-band top is the perfect cell's highest level, moved by r²SCAN's step from its k-point to the true top, and the gap of 5.1 eV is HSE06's by our DFT code.", "As the Fermi level rises through the gap, the defect's charge goes from +1 to 0, then −1. (+1/0) lies 1.51 eV above the valence-band top and 3.55 eV below the conduction-band bottom. (0/−1) lies 2.31 eV above the valence-band top and 2.76 eV below the conduction-band bottom.", "Counting from the valence-band top, the study from r²SCAN's energies, in the same gap, has (+1/0) at 1.50 eV; (0/−1) at 2.32 eV.", "At a charge of −1, it has 1 P at 1.56 Å and 1 Ti at 1.80 Å, where O had 1 P at 1.53 Å and 1 Ti at 1.90 Å. At a charge of 0, with one unpaired electron and 72% of the atoms' spin on one N, it has 1 P at 1.61 Å and 1 Ti at 1.92 Å, where O had 1 P at 1.53 Å and 1 Ti at 1.90 Å. At a charge of +1, with two unpaired electrons and 74% of the atoms' spin on one N, it has 1 P at 1.68 Å and 1 Ti at 2.09 Å, where O had 1 P at 1.53 Å and 1 Ti at 1.90 Å.", "At a charge of +1, HSE06 leaves a force of 0.7 eV/Å, net of any in the perfect cell, on an atom, so that state might gain up to some tenths of an eV by relaxing."]}, "run_times": {"this_property": ["Our DFT code, r²SCAN single point (30 atoms, 36 k-points): 15 s on 4 vCPUs (AMD EPYC).", "Our DFT code, HSE06 single point with band energies (30 atoms, 20 k-points, bands at 3 k-points): 1.8 min on 16 vCPUs (AMD EPYC).", "Our DFT code, r²SCAN single point with band energies (30 atoms, 64 k-points, bands at 4 k-points): 7 s on 16 vCPUs (AMD EPYC).", "Our DFT code, r²SCAN DFPT Γ-point phonons, permittivity and Born charges with their ground state (30 atoms, 36 k-points, further k-points of its own for the field's response): 82 s on 16 vCPUs (AMD EPYC).", "pydefect, finite-size charge corrections, 13 runs: 2 to 4 s each on 4 vCPUs (AMD EPYC), summing to 31 s.", "Its runs, timed or not, include those on the perfect crystal, and the semilocal search for the defect's structures."]}}